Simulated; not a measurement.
{"formula": "VRu6Ga5", "space_group": "Immm", "property": "plasma frequency and Fermi velocity", "method": {"name": "r²SCAN", "program": "The DFT code and BoltzTraP2 26.3.1", "known_error": "In our tests on 28 metals, its plasma frequencies missed the measured ones by 13% in the median and were mostly too high, most of all in the magnets Fe and FeSn, at 1.7 and 2.6 times the measured."}, "notes": ["BoltzTraP2 interpolated the bands from 1513 irreducible k-points. The sums over the Fermi surface are at 300 K, without spin–orbit coupling. The plasma frequency is Drude's, unscreened. All electrons are taken to have one mean free path λ, which isn't calculated. Correlations that make electrons heavier are left out."], "structure": {"cell": {"a": 4.237, "b": 5.989, "c": 12.694}, "sites": [["V", "2a", 0, 0, 0], ["Ru", "4h", 0, 0.2477, 0.5], ["Ru", "8l", 0, 0.251, 0.1665], ["Ga", "2d", 0.5, 0, 0.5], ["Ga", "4i", 0, 0, 0.3319], ["Ga", "4j", 0.5, 0, 0.1617]], "relaxed_in": "r²SCAN", "starting_structure": "a calculated one from the Alexandria database"}, "values": {"plasma_frequency_eV": 3.9, "rms_fermi_velocity_1e5_m_per_s": 3.42, "resistivity_times_mean_free_path_1e-16_ohm_m2": 13.0, "lowest_plasma_frequency_eV": 3.02, "highest_plasma_frequency_eV": 4.44, "resistivity_times_mean_free_path_along_best_axis_1e-16_ohm_m2": 11.2, "resistivity_times_mean_free_path_along_worst_axis_1e-16_ohm_m2": 17.3}, "ground_state": {"method": "r²SCAN", "program": "dft", "energy_above_hull_meV_per_atom": 0, "magnetic_order": "none"}, "notes_on_the_results": {"notes": ["The plasma frequency is 4.44 eV along a, 4.10 along b and 3.02 along c, with a root mean square of 3.90. On their own k-mesh, these sums have 0.67 states per eV and atom at the Fermi level.", "The resistivity times λ is 11.2 × 10⁻¹⁶ Ω m² along a, 12.0 along b and 17.3 along c, with a harmonic mean of 13.0."]}, "run_times": {"this_property": ["r²SCAN single point with band energies, 8 runs (12 atoms, 243 k-points): from 10 s (bands at 93 k-points) to 26 s (bands at 756 k-points) on 16 vCPUs (AMD EPYC), summing to 2.5 min.", "BoltzTraP2, band interpolation and Boltzmann transport, 4 runs (12 atoms): from 4 s (8 bands, 93 irreducible k-points) to 10 s (9 bands, 1,513 irreducible k-points) on 4 vCPUs (AMD EPYC), summing to 24 s.", "Together these used 42 vCPU-minutes."]}}